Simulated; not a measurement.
{"material": "amorphous Sb₃₇Ge₂₇Te₃₆", "family": "selector and phase-change alloys", "design": {"base": "Te", "second": "Ge", "second_percent": 27, "third": "Sb", "third_percent": 37, "fourth": null, "fourth_percent": 0}, "nominal_atomic_percent": {"Ge": 27.0, "Sb": 37.0, "Te": 36.0}, "method": "One cell of this glass, which learned potentials quenched from the melt and DFT then relaxed. One cell's values scatter about the glass's. The melts were cooled under a load, which was chosen to bring six trial glasses near their measured densities. So fast a quench leaves more disorder than a real glass has, and the composition may really crystallise or unmix. VASP then calculated the cells in r²SCAN+rVV10 at one k-point, without spin. A learned potential proposes how the ions follow a strain or a field, and directions in which it slides are pinned. That can leave one cell's modulus a fifth too high. The moduli are Voigt's averages, an upper bound. Neighbours are counted within 0.4 Å of the sum of their covalent radii but not across four-membered rings, and their means are over the atoms. The mean bond length averages each kind of bond's median. The formation energy is from the elements' crystals and molecules, with no correction. The electrons' responses are plain r²SCAN's. The spectrum is of independent electrons on a finer mesh, with the empty bands raised by HSE06's shift. Tauc's line is fitted where α is 100,000 to 400,000 per cm. The index is at 1550 nm, from that spectrum alone. The index leaves out the defects' absorption, below the Tauc gap or under 0.25 eV in r²SCAN. A nearly gapless cell's index can be a fifth from the others'.", "check_against_measurements": {"summary": "Against measurements on chalcogenide films and glasses, this method's mean error, and its root-mean-square error in a change, were: density 3% low and 4% (32 cases, and 1 with no value); Young's modulus 14% low and 20% (32 cases); index 7% high and 11% (18 cases); dielectric constant κ 4% high and 24% (8 cases, and 2 with no value); Tauc gap 22% low and 29% (27 cases). Over amorphous materials of all sorts, they were 1% high and 2% for 50 bond lengths, and 1% high and 13% for 53 coordination numbers. Between like materials the Tauc gap did no better than predicting no change. There were too few cases to judge dielectric constant κ. No formation energy or thermal conductivity was compared.", "properties": {"density": {"bar": "met", "least_change_taken_as_resolved": "10%"}, "Young's modulus": {"bar": "missed, with an error in a change of 20%, against a bar of 13% and 44% for predicting no change", "least_change_taken_as_resolved": "22%"}, "refractive index": {"bar": "missed, with an error in a change of 11%, against a bar of 3.5% and 22% for predicting no change", "least_change_taken_as_resolved": "13%"}, "mean bond length": {"bar": "missed, with an error in a change of 2.7% among films, against a bar of 2% and 22% for predicting no change", "least_change_taken_as_resolved": "4%"}, "mean coordination number": {"bar": "missed, with an error in a change of 13% (15% among films), against a bar of 10% and 69% for predicting no change", "least_change_taken_as_resolved": "17%"}}, "failed": {"Tauc gap, between like materials": "an error in a change of 29%, against a bar of 9% and 24% for predicting no change"}}, "atoms_in_the_cell": {"Ge": 26, "Sb": 36, "Te": 35}, "density_g_per_cm3": 5.868, "youngs_modulus_gpa": 34.91, "mean_coordination": 3.113, "mean_bond_length_angstrom": 2.789, "formation_energy_ev_per_atom": 0.092, "bulk_modulus_gpa": 25.025, "shear_modulus_gpa": 13.771, "failures": [], "structure_from_the_learned_potential": {"cubic_cell_side_angstrom": 14.325, "positions_angstrom": {"Ge": [[0.943, 3.921, 5.426], [1.495, 5.432, 13.925], [10.353, 12.653, 12.859], [5.479, 0.516, 4.486], [2.557, 5.14, 9.524], [13.522, 4.514, 13.581], [1.615, 7.781, 0.383], [8.13, 9.382, 5.249], [0.311, 4.432, 3.091], [4.537, 11.01, 4.386], [2.117, 12.854, 2.207], [2.057, 12.513, 8.625], [6.545, 9.122, 12.872], [7.232, 13.447, 1.185], [0.163, 6.913, 3.279], [4.563, 11.098, 6.879], [2.837, 4.674, 11.957], [4.062, 5.751, 2.365], [10.868, 1.186, 9.851], [7.531, 8.324, 9.27], [5.159, 12.555, 0.149], [5.671, 4.788, 3.999], [9.21, 2.719, 5.156], [0.366, 8.519, 10.875], [2.594, 14.182, 5.502], [12.395, 11.638, 10.546]], "Sb": [[8.884, 8.836, 11.517], [10.816, 6.569, 2.789], [5.777, 4.308, 6.665], [6.282, 10.663, 8.843], [0.008, 2.098, 0.211], [2.124, 10.108, 7.411], [12.988, 10.785, 2.473], [13.357, 3.416, 7.241], [12.812, 14.102, 13.669], [10.053, 10.541, 2.52], [13.839, 7.82, 5.709], [2.428, 3.792, 1.544], [12.776, 13.567, 3.602], [4.228, 0.761, 11.901], [11.172, 4.574, 0.698], [13.275, 12.048, 6.012], [12.892, 3.964, 11.054], [2.604, 7.911, 2.869], [10.759, 5.645, 10.065], [9.677, 0.474, 1.492], [9.216, 3.34, 9.229], [13.53, 14.12, 10.804], [4.486, 7.417, 12.521], [5.845, 6.03, 0.406], [4.289, 6.614, 8.078], [8.46, 14.228, 9.586], [5.183, 3.452, 12.388], [9.784, 8.254, 0.791], [6.917, 8.616, 1.198], [2.468, 2.553, 8.809], [12.584, 2.795, 2.445], [8.616, 5.072, 6.469], [8.333, 3.099, 12.027], [2.759, 9.662, 13.254], [11.694, 1.597, 5.516], [8.82, 3.02, 2.49]], "Te": [[7.461, 0.366, 12.262], [2.921, 8.974, 9.943], [0.13, 6.123, 9.467], [7.309, 1.278, 6.3], [8.6, 11.455, 0.154], [6.789, 12.516, 3.677], [10.949, 14.04, 7.469], [3.98, 10.529, 1.405], [3.547, 0.242, 0.364], [6.012, 2.498, 2.576], [10.988, 2.211, 12.733], [1.034, 0.758, 3.439], [9.846, 13.554, 3.997], [2.066, 6.219, 5.951], [1.518, 12.439, 11.171], [8.107, 11.528, 6.924], [13.35, 7.916, 1.068], [1.343, 11.17, 4.532], [9.632, 11.753, 10.321], [12.006, 5.615, 6.079], [5.509, 8.633, 5.084], [1.613, 2.196, 11.665], [12.046, 10.482, 12.85], [0.487, 14.254, 7.364], [8.033, 6.179, 3.824], [3.184, 2.582, 5.762], [5.641, 11.517, 12.084], [11.574, 9.627, 4.983], [0.373, 12.045, 0.318], [5.26, 2.659, 9.584], [4.409, 13.56, 8.155], [13.196, 9.762, 8.952], [9.337, 6.167, 12.474], [6.452, 6.055, 9.885], [9.237, 7.986, 7.35]]}}, "structure_relaxed_by_dft": {"cubic_cell_side_angstrom": 14.484, "positions_angstrom": {"Ge": [[0.857, 3.813, 5.4], [1.541, 5.455, 14.095], [10.703, 12.725, 12.662], [5.551, 0.435, 4.393], [2.606, 5.32, 9.871], [13.665, 4.52, 13.806], [1.573, 7.767, 0.548], [8.192, 9.253, 5.09], [0.271, 4.43, 3.073], [4.84, 11.407, 4.466], [2.132, 12.772, 2.359], [2.136, 12.644, 8.664], [6.754, 9.465, 13.049], [7.579, 14.127, 0.36], [0.075, 6.888, 3.36], [4.795, 11.423, 6.953], [3.254, 5.404, 12.267], [4.05, 5.851, 2.479], [11.05, 1.237, 9.895], [7.602, 8.542, 9.378], [5.38, 12.595, 0.412], [5.6, 4.761, 4.139], [9.245, 2.824, 5.276], [0.637, 8.758, 10.981], [2.475, 14.25, 5.55], [12.747, 11.748, 10.508]], "Sb": [[9.041, 8.919, 11.655], [10.735, 6.701, 2.909], [5.549, 4.209, 6.809], [6.696, 11.047, 8.791], [14.451, 2.059, 0.343], [2.442, 10.208, 7.464], [13.169, 10.823, 2.394], [13.466, 3.279, 7.248], [12.981, 14.253, 13.743], [10.24, 10.798, 2.354], [13.844, 7.678, 5.837], [2.485, 3.867, 1.573], [12.757, 13.529, 3.719], [4.011, 0.856, 12.323], [11.204, 4.683, 0.765], [13.357, 11.948, 6.077], [13.023, 4.089, 11.206], [2.53, 7.953, 3.071], [10.842, 5.72, 10.265], [10.003, 0.657, 1.535], [9.319, 3.362, 9.37], [13.863, 14.311, 10.924], [4.579, 7.684, 12.926], [5.944, 6.296, 0.614], [4.3, 6.625, 8.189], [8.835, 14.24, 9.284], [5.203, 3.549, 12.572], [9.828, 8.38, 0.812], [6.989, 8.926, 1.253], [2.413, 2.742, 9.164], [12.628, 2.862, 2.502], [8.403, 5.095, 6.723], [8.521, 2.971, 12.156], [2.535, 9.754, 13.54], [11.743, 1.627, 5.427], [8.899, 3.109, 2.536]], "Te": [[7.493, 0.297, 12.087], [3.195, 9.104, 10.054], [0.17, 6.279, 9.76], [7.417, 1.177, 6.234], [8.846, 11.797, 14.344], [6.92, 12.798, 3.247], [11.203, 14.238, 7.533], [3.859, 10.509, 1.48], [3.585, 0.123, 0.592], [6.079, 2.502, 2.604], [11.168, 2.24, 13.038], [0.723, 0.497, 3.507], [9.674, 13.772, 3.998], [1.832, 6.15, 6.165], [1.554, 12.5, 11.222], [8.653, 11.354, 6.799], [13.438, 7.899, 1.106], [1.236, 11.03, 4.701], [9.958, 11.766, 10.181], [12.0, 5.558, 6.426], [5.488, 8.884, 5.159], [1.474, 2.173, 11.839], [12.34, 10.544, 12.799], [0.459, 14.308, 7.431], [7.914, 6.199, 4.05], [3.1, 2.479, 5.652], [5.474, 11.64, 12.295], [11.577, 9.746, 4.902], [0.383, 12.099, 0.377], [5.215, 2.67, 9.834], [4.434, 13.827, 8.246], [13.642, 9.834, 8.94], [9.332, 6.205, 12.636], [6.473, 6.29, 10.009], [9.245, 8.005, 7.35]]}}, "run_times": ["melt and quench on a learned NEP in LAMMPS, and an anneal on PET-MAD-S 1.6, 6 runs (97 to 103 atoms): 793 to 879 s each on 4 vCPUs (AMD EPYC).", "r²SCAN+rVV10 relaxation in VASP, 6 runs (97 to 103 atoms): 616 to 933 s each on 16 vCPUs (AMD EPYC, Intel Xeon).", "r²SCAN response to a field in VASP, with no result, 2 runs: 59 to 64 s each on 16 vCPUs (AMD EPYC).", "r²SCAN+rVV10 elastic constants in VASP, 6 runs (97 to 103 atoms): 690 to 1,100 s each on 16 vCPUs (AMD EPYC, Intel Xeon).", "HSE06 levels in VASP, 4 runs (97 to 103 atoms): 133 to 244 s each on 16 vCPUs (AMD EPYC, Intel Xeon).", "r²SCAN optical spectrum in VASP, 4 runs (97 to 103 atoms): 364 to 557 s each on 16 vCPUs (AMD EPYC).", "r²SCAN response to a field in VASP, 2 runs (97 to 103 atoms): 1,710 to 1,745 s each on 16 vCPUs (Intel Xeon).", "r²SCAN+rVV10 force constants in VASP, 2 runs (97 to 103 atoms): 494 to 683 s each on 16 vCPUs (AMD EPYC)."]}